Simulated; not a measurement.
{"formula": "FeSn", "space_group": "P6/mmm", "property": "surface energy and work function", "of": {"face": "(0 0 0 1)", "terminations": ["2 Sn, with Fe3Sn at 2.26 Å beneath it as cut", "Fe3Sn, with 2 Sn at 2.26 Å beneath it as cut"]}, "method": {"name": "r²SCAN on a slab", "program": "dft", "known_error": "In our r²SCAN tests on four faces of Fe and Ni, work functions were 0.25 to 1.0 eV too low, and Fe's mean surface energy matched measurement; other magnets' are untested."}, "notes": ["The slab was started in the crystal's magnetic order, and no other was tried at the face.", "The surface stress is rough: in our test on one face of a metal, it went from 0.8 to 1.9 N/m with the mesh and the thickness.", "The moments are sizes, for each element's outermost atoms, however deep those lie. Each is within a sphere whose radius is about 0.4 of its atom's shortest bond, so a change in that bond at the face changes the value by that alone.", "The cut breaks 24.6 Fe–Sn (2.73 Å) bonds per nm², for the two new faces together.", "The slab's two sides differ, so its energy and stress are their means, and any pair of numbers is in the order of the terminations.", "The slab is bare and stoichiometric. A learned potential (PET-OMat) chose its cut and starting positions, from which r²SCAN relaxed it, with its middle held. A reconstruction may have been missed, and no other thickness was tried.", "The values leave out spin–orbit coupling.", "The remaining notes are on the crystal's structure and ground state.", "r²SCAN puts the magnetic metals Cr, Fe and Co too low in energy beside many of their compounds, so one that has been made can seem unstable, most of all where that element is among its competing phases. r²SCAN puts grey tin, the reference for Sn, about 0.1 eV per atom too far below white tin, the metal (against the real difference in Mehl et al., arXiv:2010.07168). So a metal's formation energy can be about 0.1 eV too high for each Sn atom, as our fit to measured intermetallics also finds, with a wide scatter. That changes its energy above the hull only where elemental Sn is a competing phase.", "r²SCAN can give a metal moments that are too large, or that the real one lacks, and can choose the wrong order."], "values": {"mean_surface_energy_J_per_m2": 1.02, "work_function_eV": [4.53, 4.72], "mean_tensile_surface_stress_averaged_over_directions_N_per_m": 2.2, "outer_atoms_move_out_from_slab_middle_A": [{"Sn": 0.08}, {"Fe": 0.0, "Sn": 0.46}], "moment_within_spheres_of_topmost_atoms_μB": [{"Fe": 2.66}, {"Fe": 2.9}], "their_moment_within_spheres_in_the_crystal_μB": [{"Fe": 2.6}, {"Fe": 2.6}]}, "measured": ["Measured on FeSn (hexagonal kagome (alternating Fe3Sn and Sn2 layers), P6/mmm): work function 4.1 eV (film, (0001) face, secondary electron cut-off photoemission)."], "structure": {"cell": {"a": 5.31, "c": 4.515}, "sites": [["Fe", "3f", 0.5, 0, 0], ["Sn", "1a", 0, 0, 0], ["Sn", "2d", "1/3", "2/3", 0.5]], "relaxed_in": "r²SCAN", "starting_structure": "a measured one from the Crystallography Open Database", "slab": {"atoms": 18, "thickness_A": 13.5, "surface_cell": {"a": 5.31, "b": 5.31, "gamma": 120.0}}}, "ground_state": {"method": "r²SCAN", "program": "dft", "energy_above_hull_meV_per_atom": 69, "magnetic_order": "ferromagnetic"}, "notes_on_the_results": {"notes": ["Another cut of this face gives 1.04 J/m²."]}, "run_times": {"this_property": ["The learned potential PET-OMat, first guess at the structure, which DFT may not use (6 atoms): 8 s on 4 vCPUs (Intel Xeon).", "The learned potential PET-OMat, screening and relaxations of candidate slabs, 3 runs (at most 96 atoms): from 31 s (1 face) to 2.2 min (12 faces) on 16 vCPUs, summing to 3.4 min.", "r²SCAN relaxation in a fixed cell, 6 runs (spin-polarised, cell with vacuum): from 94 s (18 atoms, 49 k-points, 3 steps) to 29 min (48 atoms, 21 k-points, 10 steps) on 16 vCPUs, summing to 67 min.", "r²SCAN single point, 10 runs (spin-polarised): from 69 s (6 atoms, 2,541 k-points) to 17 min (48 atoms, 55 k-points, cell with vacuum) on 16 vCPUs, summing to 54 min.", "r²SCAN single point, 2 runs (6 atoms, spin-polarised): 72 s (1,815 k-points) and 4.4 min (1,980 k-points) on 4 vCPUs (AMD EPYC).", "Together these used 33 vCPU-hours.", "These runs were for 6 cuts of its faces together."]}}